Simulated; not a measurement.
{"formula": "SrPdRuO6", "space_group": "P312", "property": "dielectric response", "method": {"name": "PBEsol+U (U = 3.5 eV on Ru) perturbation theory, at 0 K", "program": "dft", "known_error": "In our tests of PBEsol on magnetic insulators, nearly all with a U, the electronic permittivity was typically 17% above the measured one (17 crystals, whose mean errors ran from 5 to 40%), and the static one typically 15% off, mostly too high, and at worst by about 43% (19, many measured at room temperature), but no tested crystal had a moment on a 4d or 5d metal."}, "notes": ["HSE06, or a U, can also open a gap in a crystal that is really a metal, and an insulator's response then doesn't apply to it.", "The remaining notes are on the crystal's structure and ground state.", "Without a U, r²SCAN can turn an insulating oxide or halide with moments into a metal.", "r²SCAN can give a metal moments that are too large, or that the real one lacks, and can choose the wrong order."], "caution": "Some of these results are doubtful; see the notes after them.", "structure": {"cell": {"a": 5.193, "c": 5.308}, "sites": [["Sr", "1a", 0, 0, 0], ["Pd", "1d", "1/3", "2/3", 0.5], ["Ru", "1f", "2/3", "1/3", 0.5], ["O", "6l", 0.3824, 0.0092, 0.7015]], "relaxed_in": "r²SCAN", "starting_structure": "a calculated one from the Alexandria database"}, "values": {"static_permittivity": null, "electronic_permittivity": null, "ionic_permittivity": null, "refractive_index": null, "principal_refractive_indices": null, "birefringence": null, "reflectance_below_the_gap": null, "electronic_polarisability_Å3_per_formula_unit": null, "static_permittivity_tensor": null, "electronic_permittivity_tensor": null, "born_charges_e": null, "infrared_active_frequencies_cm-1": null, "permittivity_that_each_adds": null, "other_optical_frequencies_cm-1": null, "highest_polar_longitudinal_frequency_cm-1": null}, "ground_state": {"method": "r²SCAN", "program": "dft", "energy_above_hull_meV_per_atom": 42, "magnetic_order": "ferromagnetic"}, "notes_on_the_results": {"notes": ["No permittivity is given. In r²SCAN the gap is under 0.3 eV, so the crystal was relaxed again in PBEsol+U, with a U of 3.5 eV on Ru. These results are for that crystal, and the structure that is given is the one from which it began. The new cell is 1.2% smaller. In PBEsol+U the crystal has no gap, so it screens a steady field completely.", "The crystal has no gap in r²SCAN, and a separate run found one of 0.81 eV in HSE06.", "The remaining notes are on the crystal's structure and ground state.", "A distortion to a lower symmetry strains the crystal by up to 0.9% and shifts atoms by up to 0.03 Å, which is averaged out in the structure that is given.", "The ground state leaves out spin–orbit coupling, which is strong on Ru, and can change or remove the moments, and with them the order and any gap."]}, "run_times": {"this_property": ["PBEsol+U single point, 12 runs (9 atoms, spin-polarised): from 7 s (45 k-points, light settings) to 16 s (72 k-points) on 4 vCPUs (AMD EPYC), summing to 2.2 min.", "PBEsol+U search for the lowest filling of the orbitals, 2 runs (9 atoms, 3×3×3 k-mesh, spin-polarised, light settings): 8 to 12 s each on 4 vCPUs (AMD EPYC).", "PBEsol+U relaxation, 2 runs (9 atoms, spin-polarised): 28 s (300 k-points, 8 steps) and 41 s (720 k-points, 3 steps) on 16 vCPUs (AMD EPYC).", "PBEsol+U single point with band energies, 3 runs (9 atoms, 720 k-points, spin-polarised): from 18 s (bands at 15 k-points) to 32 s (bands at 526 k-points) on 16 vCPUs (AMD EPYC), summing to 73 s.", "Together these used 48 vCPU-minutes."]}}